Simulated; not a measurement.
{"formula": "AgGaSe2", "space_group": "I-42d", "property": "core-level binding energy in X-ray photoemission", "of": {"line": "Ag 3d5/2"}, "method": {"name": "HSE06 without the valence electrons' spin–orbit coupling, with a core electron taken out of one atom in a supercell of 64 atoms, and the valence electrons relaxed (ΔSCF)", "program": "dft", "known_error": "In our tests without moments, this calculation in HSE06 put 15 measured lines of elements past Ti too low by 0.4 to 2.8 eV, so only differences between one element's crystals should be set against measurements."}, "notes": ["The hole leaves the supercell charged. The DFT code adds 0.23 eV for its periodic images, with the electrons' permittivity of 7.7 to 7.8 that it gives in r²SCAN.", "Counted from the valence band's top, an energy tells as much of that top as of the atom's charge, and a spectrum that is counted from the Fermi level would lie higher.", "The energies are the calculation's own, with no measured line to set their scale. In the supercell, the DFT code's search for a lower state of the electrons was off. Satellites, vibrations and surfaces are left out.", "The remaining notes are on the crystal's structure and ground state.", "r²SCAN puts Cu's and Ag's filled d levels too high, so such a compound's gap is typically 0.6 to 1.1 eV too narrow, and can close."], "values": {"binding_energy_from_the_valence_band_top_eV": 365.11, "counted_from": "the valence band's top"}, "structure": {"cell": {"a": 6.016, "c": 10.995}, "sites": [["Ag", "4a", 0, 0, 0], ["Ga", "4b", 0, 0, 0.5], ["Se", "8d", 0.2823, 0.25, 0.125]], "relaxed_in": "r²SCAN", "starting_structure": "a measured one from the Crystallography Open Database"}, "ground_state": {"method": "r²SCAN", "program": "dft", "energy_above_hull_meV_per_atom": 0, "magnetic_order": "none"}, "notes_on_the_results": {"notes": ["The same calculation in plain r²SCAN gives 367.71 eV. Part of that difference is the core's own, and alike in all of the element's crystals."]}, "run_times": {"this_property": ["HSE06 single point (8 atoms, 72 k-points): 2.3 min on 16 vCPUs (Intel Xeon).", "r²SCAN DFPT permittivity and Born charges with their ground state (8 atoms, 200 k-points, further k-points of its own for the field's response): 35 s on 16 vCPUs (AMD EPYC).", "pydefect, image-charge correction: 2 s on 4 vCPUs (AMD EPYC).", "HSE06 ΔSCF core-level binding energy from a ground state and a spin-polarised core-hole run (64 atoms, 9 k-points): 69 min on 32 vCPUs (Intel Xeon).", "r²SCAN single point (8 atoms, 72 k-points): 9 s on 4 vCPUs (AMD EPYC).", "r²SCAN ΔSCF core-level binding energy from a ground state and a spin-polarised core-hole run (64 atoms, 9 k-points): 2.4 min on 16 vCPUs (AMD EPYC).", "Together these used 38 vCPU-hours."]}}